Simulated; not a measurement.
{"formula": "Y5Si1.5Sn1.5", "space_group": "P6_3/mcm", "property": "random alloy", "of": {"alloy": "Y5(Si1-xSnx)3", "x": 0.5}, "method": {"name": "r²SCAN on a special quasirandom cell of 64 atoms, at 0 K and without the entropy of mixing", "program": "The DFT code, and icet 4.0 for the arrangement", "known_error": "We have no test on such alloys, and in our tests on eight alloys of two metals, the mixing energy missed the measured or fitted one by 17 meV per atom on average, and by 48 in Cu–Au."}, "notes": ["The formation energy is relative to hcp Y (ferromagnetic in r²SCAN, unlike the real metal; the moments lower that metal by about 40 meV per Y atom), grey Sn and diamond Si.", "r²SCAN puts grey tin, the reference for Sn, about 0.1 eV per atom too far below white tin, the metal (against the real difference in Mehl et al., arXiv:2010.07168). So a metal's formation energy can be about 0.1 eV too high for each Sn atom, as our fit to measured intermetallics also finds, with a wide scatter. That changes its energy above the hull only where elemental Sn is a competing phase."], "values": {"mixing_energy_meV_per_atom": 18.5, "interaction_parameter_eV_per_shared_site": 0.198, "formation_energy_eV_per_atom": -0.807, "net_spin_moment_μB_per_atom": 0.04, "density_g_per_cm3": 5.17, "volume_Å3_per_atom": 26.7, "volume_above_vegards_law_percent": 0.2}, "structure": {"cell": {"a": 8.709, "c": 6.504}, "sites": [["Y", "4d", "1/3", "2/3", 0], ["Y", "6g", 0.2417, 0, 0.25], [{"Si": 0.5, "Sn": 0.5}, "6g", 0.6059, 0, 0.25]], "relaxed_in": "r²SCAN", "starting_structure": "one between the relaxed Y5Si3 and Y5Sn3, both begun in the structure of Y5Si3, which is a calculated one from the Materials Project"}, "ground_state": {"method": "r²SCAN", "program": "dft", "energy_above_hull_meV_per_atom": 19}, "notes_on_the_results": {"notes": ["The mixing energy takes the end members on the cell's own k-points, and would be 18.6 meV per atom with them on their usual meshes. In our tests on small cells of metals, the k-points left errors of up to 4 meV per atom in the mixing energy.", "The cell's spins were started in the ferromagnetic order that was found for Y5Sn3. No other start was tried, so a lower state may exist, and a real alloy's spins may be disordered. The mixing energy is taken from each end member's own lowest state, which for Y5Si3 has no moments.", "The structure is the supercell's average, in Y5Si3's symmetry, and the atoms lie up to 0.23 Å from its sites. A learned potential took the relaxation's first steps, and DFT finished it."]}, "run_times": {"this_property": ["r²SCAN single point, 11 runs: from 14 s (16 atoms, 288 k-points) to 2.8 min (32 atoms, 75 k-points, spin-polarised, light settings) on 4 vCPUs, summing to 9.2 min.", "r²SCAN relaxation (16 atoms, 150 k-points, 4 steps): 59 s on 4 vCPUs (AMD EPYC 7R43).", "r²SCAN single point with band energies (16 atoms, 150 k-points, bands at 78 k-points): 3 s on one H100 GPU.", "The learned potential PET-MAD, first guess at the structure, which DFT may not use (16 atoms): 13 s on 4 vCPUs (AMD EPYC).", "r²SCAN single point, 7 runs (16 atoms): from 20 s (96 k-points, light settings) to 3.8 min (96 k-points, spin-polarised, light settings) on 4 vCPUs, summing to 9.3 min.", "r²SCAN single point, 8 runs: from 18 s (16 atoms, 288 k-points) to 18 min (64 atoms, 72 k-points, spin-polarised) on 16 vCPUs, summing to 34 min.", "r²SCAN relaxation, 2 runs (4 steps): 17 s (16 atoms, 150 k-points) and 16 min (64 atoms, 32 k-points, spin-polarised) on 16 vCPUs (Intel Xeon).", "r²SCAN single point with band energies (16 atoms, 288 k-points, bands at 68 k-points, spin-polarised): 66 s on 16 vCPUs (Intel Xeon).", "The learned potential PET-OMat, relaxations of the shaken end members, with the choice of their supercell (64 atoms): 25 s on 4 vCPUs (AMD EPYC).", "icet and the learned potential PET-OMat, search for a special quasirandom structure, and its relaxation to start DFT from (64 atoms): 29 s on 4 vCPUs (AMD EPYC).", "Together these used 15 vCPU-hours and 3 s of an H100.", "Its runs, timed or not, include those on its pure end members."]}}